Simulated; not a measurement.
{"property": "hyperfine couplings of a paramagnetic defect, as ESR and ENDOR would see them", "host": "orthorhombic Si₂N₂O", "formula": "Si2N2O", "defect": "an interstitial H next to an interstitial H", "symbol": "H_i–H_i", "charge": 1, "spin_S": "1/2", "method": "Every coupling is calculated by DFT, and not measured, in the plane-wave PAW program VASP 6.6.1 (a patched build), with the tensors as in Szász, Hornos, Marsman and Gali (Phys. Rev. B 88, 075202). Each is under its method's name: the screened hybrid HSE06; DD-PBE0, an unscreened hybrid with a share of 1/ε∞ = 0.311 of exact exchange (with ε∞ from r²SCAN in our DFT code); the meta-GGA r²SCAN; or the GGA PBEsol. With less exact exchange a trapped carrier tends to spread further. The cell has 160 sites, on r²SCAN's lattice from our DFT code, with the Γ point alone, a cutoff of 400 eV and the PAW files H, N, O and Si_GW. The starting structure and the spin came from an earlier search over sites, shapes and spins, in r²SCAN and HSE06 in our DFT code. HSE06 relaxed it at that spin, aiming at forces under 0.05 eV/Å. Each method was then made self-consistent at that one structure and spin, from HSE06's orbitals. The contact term includes VASP's perturbative term for the core's polarisation at N and O, which VASP finds with a GGA's potential in every method. It leaves out the frozen core's polarisation at Si. The calculation is scalar-relativistic, with no spin–orbit coupling, and so has no g shift and no orbital term. It has no vibrations either. Nuclear spins, moments and abundances are from EasySpin's table, after Stone (IAEA INDC(NDS)-0658 and 0650).", "lab_check": "For nuclei other than transition-metal guests' own, the method passed its check against 73 measured couplings of 45 centres: HSE06's median error in a coupling's size was 7%, with 65 within 30%. DD-PBE0's was 7%, r²SCAN's 10% and PBEsol's 19%. HSE06's median error in 16 measured quadrupole couplings' sizes was 8%, and 58 of 71 centres had the point group of their source's model. Signs weren't checked, and many of the measured values were read from abstracts or from others' tables. Another 8 measured centres have no finished calculation.", "known_error": "In tests in HSE06 on a few centres, the largest coupling of the atom with the most spin changed by up to 7% in a cell twice as large (5 centres, in SiC, AlN, Si₃N₄ and HfO₂), by up to 3% with a higher cutoff and finer grids (9 centres), and by under 1% when relaxed further (10). In the first two of those tests, weaker couplings changed by up to 11% and 6%. All of those were at the Γ point. For five more centres in smaller cells of InGaZnO₄, In₂O₃ and ZnO, three of them at a mean-value point, the higher cutoff and finer grids changed none by over 4%. In narrower gaps the spin reaches further, and the errors are larger: for Se⁺ in Si, in PBEsol, 512 sites on a mesh changed the nearest Si's coupling by about 20%, and a weaker one by over a factor of two. Each PAW file was tested on a few small radicals or free ions, against all-electron X2C in PySCF in the same functional, with the coupling's operator by our own code. Each isotope below has VASP's error in a for the worst test with s-like spin, and for the worst with pure p or d spin, whose a comes from polarisation alone, where there was such a test. Those errors are percentages of the all-electron HSE06 value, and a positive one lies on the side away from zero. With p or d spin, much of r²SCAN's and PBEsol's difference from HSE06 in a is this error in the core's treatment, so b and the atoms' spins compare the functionals more fairly. The field gradients weren't tested in that way. Quadrupole couplings of B, Zn, Ga, Ge and In may be somewhat off. Searching 61 defects again, with three times the random moves, found a lower state at 7 of their 183 stable charges (4%).", "definitions": "Couplings are for H = S·A·I, with the state's whole spin S, and include the sign of the isotope's magnetic moment. The isotropic part a is the contact term. The axial part b is half of the dipolar principal value of largest size, so an axial tensor has a + 2b along its axis and a − b across it. At g = 2, 28.0 MHz splits a line by 1 mT. Vzz is the electric field gradient's principal value of largest size, and η is |Vxx − Vyy|/|Vzz|. In the methods other than HSE06, b and Vzz are from the principal values whose axes lie nearest to HSE06's. An atom's spin is the net spin, in electrons, of all the space that is nearer to it than to any other atom, so a vacancy's is shared among its neighbours. The parts by angular momentum are those within its PAW sphere, which misses much of a diffuse orbital and can take in some of a neighbour's. Places are in Å from the defect's middle. They and the axes are in the Cartesian frame of the primitive cell below. A small v is a vacancy.", "notes": ["In the search this charge was never the lowest, at any Fermi level in the gap, so it would be seen only out of equilibrium, as after light or irradiation."], "structure_in_HSE06": {"in_words": "One H lies between the sites, with 1 N at 1.06 Å. One H lies between the sites, with 1 H at 1.52 Å, 2 O at 2.22 to 2.42 Å and 2 N at 2.46 to 2.55 Å. Those two atoms are 1.52 Å apart.", "atoms_as_element_x_y_z_spin": ["H -0.54 0.49 0.22 0.05", "H 0.54 -0.49 -0.22 0.75", "N -1.44 0.95 0.50 0.05", "Si -2.56 -0.29 -0.25 0.00", "Si -1.20 0.87 2.31 0.00", "O 0.36 -2.69 0.04 0.04", "Si -1.19 2.61 -0.25 0.00", "O 0.37 0.55 2.44 0.00"]}, "spin_on_all_atoms_by_element": {"HSE06": {"H": 0.81, "N": 0.13, "O": 0.07, "Si": 0.0}, "DD-PBE0": {"H": 0.81, "N": 0.12, "O": 0.07, "Si": 0.0}, "r²SCAN": {"H": 0.78, "N": 0.14, "O": 0.07, "Si": 0.0}, "PBEsol": {"H": 0.76, "N": 0.15, "O": 0.08, "Si": 0.01}}, "isotopes": {"¹H": {"I": "1/2", "γ/2π_MHz/T": 42.577, "natural_abundance_percent": 99.9885, "tests_on_radicals": {"with s-like spin": {"all_electron_a_in_HSE06_MHz": 1440, "VASP's_error_percent": {"HSE06": 0, "r²SCAN": 1, "PBEsol": 0}}}}, "¹⁷O": {"I": "5/2", "γ/2π_MHz/T": -5.774, "Q_barn": -0.0256, "natural_abundance_percent": 0.038, "tests_on_radicals": {"with s-like spin": {"all_electron_a_in_HSE06_MHz": -275, "VASP's_error_percent": {"HSE06": 3, "r²SCAN": 15, "PBEsol": 6}}, "with pure p spin": {"all_electron_a_in_HSE06_MHz": -58.8, "VASP's_error_percent": {"HSE06": 5, "r²SCAN": 69, "PBEsol": 19}}, "VASP's_error_in_b_in_HSE06_percent": 2}}, "¹⁴N": {"I": "1", "γ/2π_MHz/T": 3.078, "Q_barn": 0.02044, "natural_abundance_percent": 99.632, "tests_on_radicals": {"with s-like spin": {"all_electron_a_in_HSE06_MHz": 127, "VASP's_error_percent": {"HSE06": 2, "r²SCAN": 13, "PBEsol": 5}}, "with pure p spin": {"all_electron_a_in_HSE06_MHz": 26.2, "VASP's_error_percent": {"HSE06": 6, "r²SCAN": 67, "PBEsol": 22}}, "VASP's_error_in_b_in_HSE06_percent": 3}}, "²⁹Si": {"I": "1/2", "γ/2π_MHz/T": -8.465, "natural_abundance_percent": 4.6832, "tests_on_radicals": {"with s-like spin": {"all_electron_a_in_HSE06_MHz": -416, "VASP's_error_percent": {"HSE06": 1, "r²SCAN": -5, "PBEsol": 2}}, "with pure p spin": {"all_electron_a_in_HSE06_MHz": -145, "VASP's_error_percent": {"HSE06": 3, "r²SCAN": -15, "PBEsol": 8}}, "VASP's_error_in_b_in_HSE06_percent": -1}}}, "about_the_shells": "No symmetry was imposed on the runs. The approximate point group has those of the crystal's operations that keep the nearby atoms within 0.07 Å (0.2 Å in a flexible network, if its bonds match), and the main spins and their couplings within 15%, in HSE06 or on a mesh if one was run. Spins and tensors are averaged over it, since the supercell and its k-point often have less symmetry than the defect. Where they split like nuclei by more than that, the group found is too low. A shell is the nuclei of one element that lie about as far from the defect's middle and whose principal values match within about 5% of the largest, by symmetry or by chance. Its values are their mean, and its place, neighbours and axis are those of one of them. Only the defect's own atoms, those with the most spin and the most strongly coupled are given, and none that lies nearly as close to the defect's image in the next cell. The values are for one frozen structure, whose spin can be gathered on fewer atoms than ESR finds. A real centre that hops or tunnels between like distortions shows their average, and one on another of the host's sites may differ.", "approximate_point_group": "C1", "shells": [{"nucleus": "¹H", "count": 1, "role": "the defect's own and the one with the most spin in HSE06", "place_Å": "0.54 -0.49 -0.22", "neighbours": "1 H at 1.52 Å", "spin_on_each_atom": {"HSE06": 0.754, "DD-PBE0": 0.759, "r²SCAN": 0.734, "PBEsol": 0.702}, "spin_in_its_sphere_in_HSE06": {"s": 0.364, "p": 0.001}, "isotropic_a_MHz": {"HSE06": 1360, "DD-PBE0": 1368, "r²SCAN": 1350, "PBEsol": 1233}, "axial_b_MHz": {"HSE06": 3.97, "DD-PBE0": 3.94, "r²SCAN": 4.17, "PBEsol": 4.08}, "principal_values_in_HSE06_MHz": [1368, 1358, 1355]}, {"nucleus": "¹H", "count": 1, "role": "the defect's own", "place_Å": "-0.54 0.49 0.22", "from_the_nearest_atom_with_the_most_spin_Å": 1.52, "neighbours": "1 N at 1.06 Å", "spin_on_each_atom": {"HSE06": 0.052, "DD-PBE0": 0.051, "r²SCAN": 0.051, "PBEsol": 0.06}, "spin_in_its_sphere_in_HSE06": {"s": -0.006, "p": 0.01}, "isotropic_a_MHz": {"HSE06": -28.7, "DD-PBE0": -31.2, "r²SCAN": -26.5, "PBEsol": -12.3}, "axial_b_MHz": {"HSE06": 27.6, "DD-PBE0": 27.8, "r²SCAN": 27.9, "PBEsol": 26.0}, "principal_values_in_HSE06_MHz": [-56.7, -55.9, 26.5], "axis_of_b_in_HSE06": "0.75 -0.60 -0.29"}, {"nucleus": "¹⁷O", "count": 1, "place_Å": "0.36 -2.69 0.04", "from_the_nearest_atom_with_the_most_spin_Å": 2.22, "neighbours": "2 Si at 1.62 to 1.63 Å", "spin_on_each_atom": {"HSE06": 0.039, "DD-PBE0": 0.038, "r²SCAN": 0.044, "PBEsol": 0.047}, "spin_in_its_sphere_in_HSE06": {"s": 0.003, "p": 0.033}, "isotropic_a_MHz": {"HSE06": -28.5, "DD-PBE0": -29.0, "r²SCAN": -33.1, "PBEsol": -26.8}, "core's_part_of_a_in_HSE06_MHz": 5.34, "axial_b_MHz": {"HSE06": -7.27, "DD-PBE0": -7.18, "r²SCAN": -8.32, "PBEsol": -8.11}, "principal_values_in_HSE06_MHz": [-43.1, -21.3, -21.2], "axis_of_b_in_HSE06": "0.02 0.98 -0.17", "quadrupole_coupling_eQVzz/h_MHz": {"HSE06": -5.28, "DD-PBE0": -5.33, "r²SCAN": -5.02, "PBEsol": -4.9}, "η_in_HSE06": 0.03}, {"nucleus": "¹⁷O", "count": 1, "place_Å": "0.36 0.57 -2.39", "from_the_nearest_atom_with_the_most_spin_Å": 2.42, "neighbours": "2 Si at 1.62 to 1.63 Å", "spin_on_each_atom": {"HSE06": 0.022, "DD-PBE0": 0.021, "r²SCAN": 0.024, "PBEsol": 0.026}, "spin_in_its_sphere_in_HSE06": {"s": 0.002, "p": 0.017}, "isotropic_a_MHz": {"HSE06": -16.3, "DD-PBE0": -16.6, "r²SCAN": -18.9, "PBEsol": -15.6}, "core's_part_of_a_in_HSE06_MHz": 2.8, "axial_b_MHz": {"HSE06": -4.04, "DD-PBE0": -4.0, "r²SCAN": -4.48, "PBEsol": -4.43}, "principal_values_in_HSE06_MHz": [-24.4, -12.3, -12.3], "axis_of_b_in_HSE06": "0.01 -0.36 0.93", "quadrupole_coupling_eQVzz/h_MHz": {"HSE06": -5.31, "DD-PBE0": -5.34, "r²SCAN": -5.06, "PBEsol": -4.96}, "η_in_HSE06": 0.17}, {"nucleus": "¹⁴N", "count": 1, "place_Å": "-1.44 0.95 0.50", "from_the_nearest_atom_with_the_most_spin_Å": 2.55, "neighbours": "1 H at 1.06 Å and 3 Si at 1.82 to 1.84 Å", "spin_on_each_atom": {"HSE06": 0.053, "DD-PBE0": 0.053, "r²SCAN": 0.057, "PBEsol": 0.054}, "spin_in_its_sphere_in_HSE06": {"s": 0.005, "p": 0.041}, "isotropic_a_MHz": {"HSE06": 11.4, "DD-PBE0": 11.6, "r²SCAN": 12.8, "PBEsol": 11.9}, "core's_part_of_a_in_HSE06_MHz": -3.19, "axial_b_MHz": {"HSE06": 3.48, "DD-PBE0": 3.49, "r²SCAN": 3.7, "PBEsol": 3.42}, "principal_values_in_HSE06_MHz": [18.4, 7.97, 7.95], "axis_of_b_in_HSE06": "0.83 -0.48 -0.29", "quadrupole_coupling_eQVzz/h_MHz": {"HSE06": 1.19, "DD-PBE0": 1.21, "r²SCAN": 1.3, "PBEsol": 1.0}, "η_in_HSE06": 0.07}, {"nucleus": "¹⁴N", "count": 1, "place_Å": "2.32 1.02 0.55", "from_the_nearest_atom_with_the_most_spin_Å": 2.46, "neighbours": "3 Si at 1.72 to 1.73 Å", "spin_on_each_atom": {"HSE06": 0.047, "DD-PBE0": 0.046, "r²SCAN": 0.054, "PBEsol": 0.058}, "spin_in_its_sphere_in_HSE06": {"s": 0.003, "p": 0.033}, "isotropic_a_MHz": {"HSE06": 7.83, "DD-PBE0": 8.05, "r²SCAN": 9.5, "PBEsol": 7.07}, "core's_part_of_a_in_HSE06_MHz": -2.55, "axial_b_MHz": {"HSE06": 2.83, "DD-PBE0": 2.79, "r²SCAN": 3.28, "PBEsol": 3.25}, "principal_values_in_HSE06_MHz": [13.5, 5.01, 4.98], "axis_of_b_in_HSE06": "0.81 0.49 0.31", "quadrupole_coupling_eQVzz/h_MHz": {"HSE06": -2.03, "DD-PBE0": -2.05, "r²SCAN": -1.9, "PBEsol": -1.79}, "η_in_HSE06": 0.04}, {"nucleus": "²⁹Si", "count": 1, "place_Å": "-1.20 0.87 2.31", "from_the_nearest_atom_with_the_most_spin_Å": 3.35, "neighbours": "1 O at 1.61 Å and 3 N at 1.70 to 1.82 Å", "spin_on_each_atom": {"HSE06": 0.001, "DD-PBE0": 0.0, "r²SCAN": 0.001, "PBEsol": 0.001}, "isotropic_a_MHz": {"HSE06": 2.06, "DD-PBE0": 2.17, "r²SCAN": 2.28, "PBEsol": 1.74}, "axial_b_MHz": {"HSE06": -0.36, "DD-PBE0": -0.36, "r²SCAN": -0.37, "PBEsol": -0.35}, "principal_values_in_HSE06_MHz": [2.49, 2.35, 1.33], "axis_of_b_in_HSE06": "0.66 -0.44 -0.60"}, {"nucleus": "²⁹Si", "count": 1, "place_Å": "3.25 -0.23 -0.21", "from_the_nearest_atom_with_the_most_spin_Å": 2.72, "neighbours": "1 O at 1.62 Å and 3 N at 1.72 to 1.73 Å", "spin_on_each_atom": {"HSE06": -0.002, "DD-PBE0": -0.002, "r²SCAN": -0.002, "PBEsol": -0.001}, "spin_in_its_sphere_in_HSE06": {"p": -0.001, "d": -0.001}, "isotropic_a_MHz": {"HSE06": -1.2, "DD-PBE0": -1.23, "r²SCAN": -1.31, "PBEsol": -0.61}, "axial_b_MHz": {"HSE06": -0.6, "DD-PBE0": -0.6, "r²SCAN": -0.63, "PBEsol": -0.65}, "principal_values_in_HSE06_MHz": [-2.4, -0.63, -0.57], "axis_of_b_in_HSE06": "0.99 0.08 -0.06"}], "agreement_between_methods": {"about": "Each is against HSE06. The overlap is 1 − Σ|s − s′|/Σ(|s| + |s′|) over all atoms, and is 1 where their spins are the same. The counts and the mean are over the shells above that have a principal value of 5 MHz or more in HSE06, and the mean is of the changes' sizes, in the principal value whose axis lies nearest to that of HSE06's largest.", "DD-PBE0": {"overlap_of_the_atoms'_spins": 0.99, "shells_with_the_same_sign_of_a": "6 of 6", "same_strongest_shell": true, "mean_change_in_the_largest_principal_value_percent": 1}, "r²SCAN": {"overlap_of_the_atoms'_spins": 0.98, "shells_with_the_same_sign_of_a": "6 of 6", "same_strongest_shell": true, "mean_change_in_the_largest_principal_value_percent": 10}, "PBEsol": {"overlap_of_the_atoms'_spins": 0.95, "shells_with_the_same_sign_of_a": "6 of 6", "same_strongest_shell": true, "mean_change_in_the_largest_principal_value_percent": 7}}, "host_crystal": {"space_group": "Cmc2_1", "primitive_cell_Å": ["0.0000 0.0000 4.8559", "4.4423 2.7505 0.0000", "-4.4423 2.7505 0.0000"], "supercell_matrix": [[-2, 2, 1], [-2, -2, -1], [0, -2, 1]], "nearest_image_Å": 13.5}, "run_times": ["a rough start in PBEsol or PBEsol+U, an HSE06 relaxation, and the couplings in HSE06 and then in the three other methods, in VASP (162 atoms): 4,067 s on 16 vCPUs (AMD EPYC)."]}